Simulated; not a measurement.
{"formula": "C6H12N5NaO5", "space_group": "P-1", "property": "spin–orbit splittings at the band edges", "method": {"name": "r²SCAN with spin–orbit coupling", "program": "dft", "known_error": "In our tests on 11 semiconductors with no atom heavier than tellurium, r²SCAN's split-off energies were typically 5% under the measured ones (in Carrier and Wei, arXiv:cond-mat/0403409), while its gaps are usually too narrow, and its spin splittings have had only one test against measurement (Sakano et al., arXiv:1205.3005)."}, "notes": ["The bands, and so the gap, were made self-consistent with spin–orbit coupling, with no atom moved.", "The crystal has an inversion, which with time reversal keeps every level twofold, so no band's spins are split.", "Coordinates of k are in the reciprocal axes of the conventional cell.", "The remaining notes are on the crystal's structure and ground state.", "In a crystal of molecules, the gap in r²SCAN+rVV10 was typically 35 to 45% narrower than by G₀W₀ in our tests."], "values": {"r²SCAN_gap_without_the_coupling_eV": 3.03, "r²SCAN_gap_with_the_coupling_eV": 3.03, "valence_top_at": "zone-boundary point k = (0, 0.5, 0.5)", "conduction_bottom_at": "near k = (0.03, 0.13, −0.46)", "valence_spin_splitting_meV": 0, "valence_spin_splitting_coefficient_α_eV_Å": 0, "conduction_spin_splitting_meV": 0, "conduction_spin_splitting_coefficient_α_eV_Å": 0}, "structure": {"cell": {"a": 6.812, "b": 7.227, "c": 12.032, "alpha": 79.56, "beta": 83.66, "gamma": 65.34}, "sites": [["Na", "2i", 0.0545, 0.1639, 0.0587], ["C", "2i", 0.136, 0.7056, 0.6292], ["C", "2i", 0.2499, 0.7546, 0.5356], ["C", "2i", 0.4115, 0.2237, 0.5535], ["C", "2i", 0.4362, 0.5982, 0.7411], ["C", "2i", 0.4446, 0.3551, 0.3505], ["C", "2i", 0.464, 0.7259, 0.5436], ["O", "2i", 0.119, 0.58, 0.819], ["O", "2i", 0.1251, 0.6317, 0.1124], ["O", "2i", 0.1655, 0.9117, 0.2191], ["O", "2i", 0.2509, 0.9202, 0.9343], ["O", "2i", 0.3264, 0.3062, 0.0035], ["N", "2i", 0.1581, 0.1746, 0.6534], ["N", "2i", 0.2132, 0.2311, 0.5477], ["N", "2i", 0.2291, 0.628, 0.7305], ["N", "2i", 0.3155, 0.1346, 0.7209], ["N", "2i", 0.478, 0.1636, 0.6603], ["H", "2i", -0.0292, 0.7249, 0.6266], ["H", "2i", 0.0304, 0.5803, 0.1628], ["H", "2i", 0.0567, 0.8898, 0.2749], ["H", "2i", 0.1549, 0.7263, 0.1506], ["H", "2i", 0.1681, 0.8155, 0.4566], ["H", "2i", 0.2813, -0.0008, 0.8643], ["H", "2i", 0.2934, 0.882, 0.2624], ["H", "2i", 0.2757, 0.4213, 0.0472], ["H", "2i", 0.2792, 0.3776, 0.9276], ["H", "2i", 0.2783, 0.385, 0.3392], ["H", "2i", 0.3941, 0.8362, 0.965], ["H", "2i", 0.4977, 0.5352, 0.8248]], "relaxed_in": "r²SCAN+rVV10", "starting_structure": "a measured one from the Crystallography Open Database"}, "ground_state": {"method": "r²SCAN+rVV10", "program": "dft", "energy_above_hull_meV_per_atom": 233, "magnetic_order": "none"}, "notes_on_the_results": {"notes": ["Without the coupling, neither edge is a threefold level that lies clear of the other bands, so no split-off energy is given.", "The remaining notes are on the crystal's structure and ground state.", "Its volume ends 7% smaller than in the measured structure from which it began. The calculation leaves out thermal and zero-point expansion."]}, "run_times": {"this_property": ["r²SCAN single point, 2 runs (58 atoms): 7 s (18 k-points) and 14 s (80 k-points) on 16 vCPUs (AMD EPYC).", "r²SCAN single point with band energies, 2 runs (58 atoms, 18 k-points): 16 s (bands at 44 k-points) and 68 s (bands at 89 k-points) on 16 vCPUs (Intel Xeon).", "r²SCAN+SOC single point with band energies (58 atoms, 18 k-points, with a search for the band edges over many further k-points): 36 s on 16 vCPUs (Intel Xeon).", "Together these used 38 vCPU-minutes."]}}